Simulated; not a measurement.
{"property": "how strain changes a point defect's energies", "host": "fluorite-type CoSi2", "formula": "CoSi2", "defect": "Sn on a site of Co", "symbol": "Sn_Co", "method": "Plane-wave PAW DFT, in a supercell of 96 sites with 6×6×6 k-points, Methfessel–Paxton smearing of 0.2 eV and the defect's own symmetry, at 0 K and without vibrations, dispersion or spin–orbit coupling. It started on that site and was rattled and relaxed, and no other site was searched. PBEsol relaxed the atoms to 0.005 eV/Å without strain, and to 0.01 at each strain of the series. r²SCAN and RPBE each moved the atoms again, without strain. Each method has its own lattice and elastic constants, and its cutoff's middle is 390 eV in PBEsol, 570 eV in r²SCAN and 390 eV in RPBE. Each relaxed cell was searched for lower electronic states of that symmetry. A strained one starts from the unstrained structure and magnetic order, so another form may come lower under strain. Dipoles come from the stress less the perfect supercell's, averaged over the defect's own symmetry.", "known_error": "On about 4×4×4 k-points the main method (PBEsol, or RPBE in Fe, Co and Ni) missed 63 measured volumes of solutes and vacancies in elemental metals by just over 25% of their mean size on average, with every clear sign right, which narrowly fails a mark that was set beforehand. It was worst in iron and for both vacancies that were checked, whose contractions came out about twice the measured ones. No compound was checked. The series' departures from straight lines depend on the k-mesh, and are unsure.", "definitions": "Strain and stress are positive in tension. The conventional cell's a lies along x and its b in the plane of x and y, and tensors are listed as xx, yy, zz, yz, xz and xy. The elastic dipole is minus the formation energy's slope in the strain, with the atoms' chemical potentials fixed. The relaxation volume is that energy's slope in the pressure, where 1 Å³ is 6.24 meV/GPa. It's the crystal's change of volume at a fixed number of sites. An atom's listed neighbours are only its nearest, and may leave out bonds that are over about a tenth longer. Under biaxial strain the crystal is a film on the named plane with a free face, and under uniaxial stress a bar along the named direction with free sides, both by linear elasticity.", "notes": [], "host_crystal": {"space_group": "Fm-3m", "a_b_c_Å": {"PBEsol": [5.312, 5.312, 5.312], "r²SCAN": [5.315, 5.315, 5.315], "RPBE": [5.391, 5.391, 5.391]}, "volume_per_atom_Å3": {"PBEsol": 12.49, "r²SCAN": 12.51, "RPBE": 13.05}, "bulk_modulus_GPa": {"PBEsol": 194, "r²SCAN": 197, "RPBE": 171}, "elastic_constants_in_PBEsol_GPa": {"C11": 263, "C12": 160, "C44": 96}}, "structure_in_PBEsol": {"point_group_within_0.04_Å": "m-3m", "in_words": "One Sn has 8 Si at 2.60 Å, and lies on a site of Co, which in the perfect crystal has 8 neighbours at a mean 2.30 Å. The host's other largest moves are Si by 0.31 Å, Si by 0.31 Å, Si by 0.31 Å and Si by 0.31 Å.", "nearest_atoms_Å": ["Sn 0.00 0.00 0.00", "Si 1.50 1.50 1.50", "Si -1.50 -1.50 -1.50", "Si 1.50 1.50 -1.50", "Si 1.50 -1.50 1.50", "Si -1.50 1.50 -1.50", "Si 1.50 -1.50 -1.50", "Si -1.50 -1.50 1.50", "Si -1.50 1.50 1.50"]}, "Bader_charges_and_volumes_in_PBEsol": "Sn -0.33 e and 19.9 Å³; the perfect host's Co -1.17 e and 13.5 Å³; the perfect host's Si +0.58 e and 12.0 Å³", "elastic_dipole_eV": {"PBEsol": [24.1, 24.1, 24.1, 0.0, 0.0, 0.0], "r²SCAN": [24.6, 24.6, 24.6, 0.0, 0.0, 0.0], "RPBE": [22.7, 22.7, 22.7, 0.0, 0.0, 0.0]}, "relaxation_volume_Å3": {"PBEsol": 19.8, "r²SCAN": 20.0, "RPBE": 21.3}, "slopes_of_the_formation_energy": {"meV_per_%_of_biaxial_strain": {"(0 0 1)": {"PBEsol": -187, "r²SCAN": -196, "RPBE": -170}}, "meV_per_%_of_strain_under_uniaxial_stress": {"[1 0 0]": {"PBEsol": -58, "r²SCAN": -61, "RPBE": -52}}}, "agreement_of_the_methods": "Each of the defect's volumes and slopes has 3 methods. Of the 3 that aren't close to zero, they agree on every sign, and their range is a median 13% of the largest size.", "series_in_PBEsol": {"hydrostatic_pressure": {"volume_change_%": [-1.5, 0.0, 1.5], "pressure_GPa": [3.02, 0.0, -2.81], "defect": {"change_in_formation_energy_meV": [366, 0, -356], "mean_distance_from_Sn_to_its_8_nearest_Si_Å": [2.589, 2.605, 2.621]}}, "biaxial_strain_on_(0 0 1)": {"strain_%": [-2.0, -1.0, 0.0, 1.0, 2.0], "stress_GPa": [-4.57, -2.27, 0.0, 2.28, 4.63], "volume_change_per_unit_strain": 0.78, "defect": {"change_in_formation_energy_meV": [362, 183, 0, -194, -403], "mean_distance_from_Sn_to_its_8_nearest_Si_Å": [2.589, 2.597, 2.605, 2.615, 2.625]}}, "uniaxial_stress_along_[1 0 0]": {"strain_%": [-1.0, 0.0, 1.0], "stress_GPa": [-1.47, 0.0, 1.36], "volume_change_per_unit_strain": 0.24, "defect": {"change_in_formation_energy_meV": [55, 0, -60], "mean_distance_from_Sn_to_its_8_nearest_Si_Å": [2.603, 2.605, 2.608]}}}, "run_times": ["PBEsol relaxation, in the DFT code (96 atoms): 23 s on 16 vCPUs (AMD EPYC).", "PBEsol relaxation and search for lower states of the perfect supercell, in the DFT code (96 atoms): 55 s on 16 vCPUs (AMD EPYC).", "PBEsol relaxation and search for lower states, in the DFT code (96 atoms): 158 s on 16 vCPUs (Intel Xeon).", "PBEsol relaxations and searches for lower states under strain of the perfect supercell, in the DFT code, 3 runs (96 atoms): 101 to 382 s each on 16 vCPUs (AMD EPYC).", "PBEsol relaxations and searches for lower states under strain, in the DFT code, 3 runs (96 atoms): 201 to 1,550 s each on 16 vCPUs (AMD EPYC, Intel Xeon).", "r²SCAN relaxation and search for lower states of the perfect supercell, in the DFT code (96 atoms): 144 s on 16 vCPUs (AMD EPYC).", "r²SCAN relaxation and search for lower states, in the DFT code (96 atoms): 446 s on 16 vCPUs (Intel Xeon).", "RPBE relaxation and search for lower states of the perfect supercell, in the DFT code (96 atoms): 84 s on 16 vCPUs (AMD EPYC).", "RPBE relaxation and search for lower states, in the DFT code (96 atoms): 194 s on 16 vCPUs (Intel Xeon)."]}